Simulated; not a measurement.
{"molecule": "RuFCl", "what": "The cross section and rate for the ionisation of chlorofluororuthenium by electrons, with its polarisability, in the gas", "formula": "ClFRu", "about": "Each species is calculated as one molecule in vacuum, in its lowest form found. Molecules are chosen to fill series, and some have never been made.", "series": ["The ions of MFCl, in the gas", "The ions of RuClX, in the gas", "The ions of RuFX, in the gas", "The ions of RuFₙCl, in the gas", "The ions of RuF₂₋ₙClₙ, in the gas", "The ions of RuFClₙ, in the gas"], "method": {"structure": "The lowest form found of the neutral, a quintet, from starts that the learned potential OrbMol-v2 proposed. It was relaxed in ωB97X-D3(BJ), in PySCF.", "cross_section": "The binary-encounter-Bethe (BEB) model of Kim and Rudd (Phys. Rev. A 50, 3954), a formula with no fitted constant, on the binding and kinetic energies of Hartree–Fock orbitals from PySCF 2.15.1. Those are in def2-TZVP. The level with the largest share (100%) of the orbital that ωB97X-D3(BJ)'s ion lacks is moved to ωB97M-V's vertical ionisation energy, as is any that lies above that, and the others keep Hartree–Fock's energies, which are often too deep. The rates depend strongly on those levels, so they're rougher than the peak. It's the total over all the ions that a collision gives, but leaves out excitation followed by autoionisation. Orbitals of like energies are listed together. Atoms beyond Ne have that basis uncontracted, and SBKJC core potentials, after Huo and Kim (Chem. Phys. Lett. 319, 576). Ionisation from those cores is left out.", "on_G₀W₀'s_levels": "The same sum, on ωB97X-D3(BJ)'s orbitals in that basis, with their binding energies from PySCF's G₀W₀ (density-fitted, by analytic continuation), and with no level moved. Each estimates a band of the photoelectron spectrum, without spin–orbit coupling, though beyond about 20 eV a real band often breaks up into satellites. Levels that DFT puts deeper than 40 eV only keep DFT's energies, and are marked so. A level's make-up is Löwdin's, in the free atoms' orbitals. Each spin has levels of its own, which only roughly stand for the ion's multiplets.", "dipole_and_polarisability": "ωB97M-V without its VV10 term, in PySCF, with all electrons in x2c-TZVPPall and diffuse functions. The polarisability is the electronic part alone, from the dipole in small static fields."}, "checks_against_measurements": ["On 1 measured peak cross section of a transition metal's compound, BEB on Hartree–Fock's levels is off by 0.30 Å² (2.0%), but that is too few to judge. BEB on G₀W₀'s levels is off by 9.7%.", "The rates, and the cross sections away from the peak, aren't checked.", "On 23 measured first photoelectron bands of transition metals' compounds (mostly closed shells), G₀W₀ is off by a mean of 0.25 eV (2.6%) and at most 0.7 eV, which passes the limit of 5% that was set beforehand. Their deeper levels aren't checked.", "On 16 measured polarisabilities (of hydrides, halides, three metallocenes and OsO4), ωB97M-V is off by a mean of 0.31 Å³ (3.6%), which passes the limit of 6% that was set beforehand, as do its trends. It had no case like this one, so this counts as unchecked."], "vertical_ionisation_energy_eV": {"ωB97M-V": 10.58, "PBE0-D3(BJ)": 10.29, "r²SCAN-D4": 10.04, "B2GP-PLYP-D3(BJ)": 10.35, "CCSD(T)": 10.31}, "Hartree–Fock_orbitals_[binding_eV,kinetic_eV,electrons]": [[11.7, 42.3, 1], [12.0, 34.0, 2], [12.3, 22.7, 2], [12.6, 69.4, 1, "moved to the ionisation energy"], [13.5, 31.8, 1], [14.4, 58.1, 1], [15.2, 75.5, 3], [15.7, 77.4, 2], [16.3, 72.2, 1], [17.0, 76.3, 1], [18.2, 70.2, 2], [18.9, 72.1, 1], [28.8, 15.8, 2], [40.7, 105.7, 2], [58.7, 60.7, 3], [66.3, 59.9, 2], [67.8, 60.6, 1], [86.9, 37.5, 1], [93.6, 37.2, 1], [713.6, 1013.4, 2]], "BEB_cross_section_Å²": {"12 eV": 0.061, "15 eV": 0.853, "20 eV": 2.63, "30 eV": 5.27, "50 eV": 7.58, "70 eV": 8.24, "100 eV": 8.29, "200 eV": 6.97, "500 eV": 4.31, "1000 eV": 2.67}, "its_peak": {"eV": 86, "Å²": 8.34}, "BEB_rate_coefficient_for_Maxwellian_electrons_m³_per_s": {"kT = 2 eV": {"value": 1.2e-16, "with_the_methods'_highest_and_lowest_ionisation_energies": [1.2e-16, 1.3e-16]}, "kT = 3 eV": {"value": 1.2e-15, "with_the_methods'_highest_and_lowest_ionisation_energies": [1.2e-15, 1.2e-15]}, "kT = 5 eV": {"value": 9e-15, "with_the_methods'_highest_and_lowest_ionisation_energies": [9e-15, 9.3e-15]}, "kT = 10 eV": {"value": 5.2e-14, "with_the_methods'_highest_and_lowest_ionisation_energies": [5.2e-14, 5.3e-14]}}, "on_G₀W₀'s_levels": {"G₀W₀_levels_[binding_eV,kinetic_eV,electrons,make-up]": [[10.3, 67.8, 1, "100% Ru 4d"], [10.4, 50.6, 1, "43% Ru 4d, 23% Ru 5s"], [10.9, 54.5, 2, "57% Cl 3p, 32% Ru 4d"], [11.8, 26.8, 2, "87% Cl 3p"], [12.3, 69.5, 1, "100% Ru 4d"], [12.7, 39.7, 1, "74% Cl 3p, 21% F 2p"], [13.1, 57.0, 2, "40% Cl 3p, 36% F 2p"], [13.2, 48.7, 1, "59% Cl 3p, 31% F 2p"], [13.2, 70.5, 1, "99% Ru 4d"], [13.9, 75.3, 2, "85% F 2p"], [15.3, 70.6, 3, "58% F 2p, 35% Ru 4d"], [16.3, 71.4, 1, "52% F 2p, 33% Ru 4d"], [24.7, 16.0, 2, "92% Cl 3s"], [35.1, 107.3, 2, "94% F 2s"], [53.6, 60.7, 3, "99% Ru 4p", "DFT's"], [57.0, 60.6, 3, "100% Ru 4p", "DFT's"], [77.3, 37.6, 1, "99% Ru 4s", "DFT's"], [80.3, 37.6, 1, "99% Ru 4s", "DFT's"], [672.7, 1012.9, 2, "100% F 1s", "DFT's"]], "BEB_cross_section_Å²": {"12 eV": 0.231, "15 eV": 1.37, "20 eV": 3.59, "30 eV": 6.56, "50 eV": 9.07, "70 eV": 9.77, "100 eV": 9.76, "200 eV": 8.12, "500 eV": 4.98, "1000 eV": 3.07}, "its_peak": {"eV": 83, "Å²": 9.85}, "BEB_rate_coefficient_for_Maxwellian_electrons_m³_per_s": {"kT = 2 eV": 1.9e-16, "kT = 3 eV": 1.8e-15, "kT = 5 eV": 1.2e-14, "kT = 10 eV": 6.6e-14}, "agreement": "Its first level, at 10.33 eV, is 2% below ωB97M-V's vertical ionisation energy without its spin–orbit shift. Its peak is 18% above that on Hartree–Fock's levels, and its rate at kT = 3 eV is 50% above theirs."}, "in_ωB97M-V": {"dipole_moment_D": 0.02, "mean_polarisability_Å³": 7.1}, "atoms_in_ωB97X-D3(BJ)_Å": "Ru 0.000 0.000 0.000; F -1.136 -1.418 -0.494; Cl 1.344 1.688 0.574", "run_times": ["ωB97X-D3(BJ) relaxations of a neutral species, with its vibrations, and its single points in four functionals and with spin–orbit coupling, and its ions at that structure, its Hartree–Fock orbitals and its dipole in small fields, in PySCF (3 atoms): 486 s on 4 vCPUs (AMD EPYC).", "ωB97X-D3(BJ) single points of a neutral and its cation, with the neutral's Hartree–Fock orbitals and G0W0 levels, in PySCF (3 atoms): 51 s on 4 vCPUs (Intel Xeon)."]}